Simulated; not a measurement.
{"formula": "RuCuGa2", "space_group": "P4/mmm", "property": "Bader charges", "method": {"name": "r²SCAN, with Bader's analysis of the density", "program": "our DFT code", "known_error": "In our tests on over 100 crystals, our DFT code's and VASP's mean charges of an element differed by 0.01 e in the median, and by about 0.3 e at most, in perchlorates, where our DFT code's match a calculation with all the electrons."}, "notes": ["A Bader charge is not an oxidation state: in a salt it's usually smaller, and in an alloy it also counts how the atoms share the space.", "Our own script averages the atoms' charges, and gives any maximum of the density on a bond between two like atoms of a non-metal or metalloid to those atoms.", "Electrons between the atoms, as in an electride, count as an atom's unless the density has a maximum there."], "structure": {"cell": {"a": 3.11, "c": 5.539}, "sites": [["Ru", "1a", 0, 0, 0], ["Cu", "1b", 0, 0, 0.5], ["Ga", "2h", 0.5, 0.5, 0.248]], "relaxed_in": "r²SCAN", "starting_structure": "a calculated one from the Alexandria database"}, "values": {"mean_charges_e": {"Ru": -0.66, "Cu": -0.11, "Ga": 0.38}, "mean_basin_volumes_Å3": {"Ru": 16.6, "Cu": 12.5, "Ga": 12.2}}, "ground_state": {"method": "r²SCAN", "program": "our DFT code", "energy_above_hull_meV_per_atom": 102, "magnetic_order": "none"}, "run_times": {"this_property": ["Our DFT code, r²SCAN single point with Bader charges (4 atoms, 3,872 k-points): 41 s on 4 vCPUs (Intel Xeon)."]}}